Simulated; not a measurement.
{"formula": "Ba6SrZr(BO3)6", "space_group": "R-3", "property": "effective masses", "method": {"name": "r²SCAN without spin–orbit coupling or phonons, as the bare bands' conductivity masses, averaged over each edge's carriers at 300 K", "program": "The DFT code and BoltzTraP2 26.3.1"}, "notes": ["A carrier's mass is the harmonic mean over directions.", "The distance to the next band is the least at one k-point, among the states within 0.1 eV of the edge.", "A density-of-states mass gives the effective density of states at 300 K, and can lie under the conductivity mass where a band isn't parabolic.", "Coordinates of k are in the reciprocal axes of the conventional cell.", "The remaining notes are on the crystal's structure and ground state.", "The gap in r²SCAN is typically 20 to 30% too narrow, by our tests."], "caution": "Some of these results are doubtful; see the notes after them.", "values": {"electron_mass_mₑ": 19, "electron_masses_by_direction_mₑ": {"in the ab plane": 19, "along c": 18}, "electron_density_of_states_mass_mₑ": 8.5, "effective_density_of_conduction_states_at_300_K_per_cm3": 6.2e+20, "conduction_bottom_at": "Γ", "distance_to_the_next_conduction_band_eV": 0.0, "hole_mass_mₑ": 7.6, "hole_masses_by_direction_mₑ": {"in the ab plane": 8.7, "along c": 6.0}, "hole_density_of_states_mass_mₑ": 15, "effective_density_of_valence_states_at_300_K_per_cm3": 1.4e+21, "valence_top_at": "near k = (0.05, 0.6, 0.24)", "distance_to_the_next_valence_band_eV": 0.0}, "structure": {"cell": {"a": 12.982, "c": 9.627}, "sites": [["Ba", "18f", 0.0371, 0.4678, 0.3092], ["Sr", "3a", 0, 0, 0], ["Zr", "3b", 0, 0, 0.5], ["B", "18f", 0.0596, 0.1925, 0.2433], ["O", "18f", 0.0092, 0.2575, 0.1995], ["O", "18f", 0.0377, 0.8692, 0.1605], ["O", "18f", 0.0423, 0.1517, 0.3822]], "relaxed_in": "r²SCAN", "starting_structure": "a calculated one from the Materials Cloud three-dimensional crystals database, as copied in the data set Massive Atomic Diversity"}, "ground_state": {"method": "r²SCAN", "program": "dft", "energy_above_hull_meV_per_atom": 0, "magnetic_order": "none"}, "notes_on_the_results": {"on_the_method": {"known_error": "We have no test on bands as narrow as its electrons' and holes', whose masses depend strongly on the functional, and whose real carriers often hop as small polarons."}}, "run_times": {"this_property": ["r²SCAN single point with band energies, 5 runs (32 atoms, 3×3×3 k-mesh): from 8 s (bands at 23 k-points) to 38 s (bands at 320 k-points) on 16 vCPUs, summing to 2.2 min.", "r²SCAN single point with band energies (32 atoms, 3×3×3 k-mesh, bands at 1 k-point): 12 s on 4 vCPUs (AMD EPYC).", "BoltzTraP2, band interpolation and Boltzmann transport (32 atoms, 9 bands, 255 irreducible k-points): 4 s on 4 vCPUs (AMD EPYC).", "Together these used 36 vCPU-minutes."]}}